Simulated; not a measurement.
{"formula": "C2H8MnN10", "space_group": "P2_1", "property": "orbital make-up of the electronic states", "method": {"name": "r²SCAN+rVV10, with Löwdin's projections of the states", "program": "our DFT code", "known_error": "In our tests on 61 crystals, our DFT code and VASP agreed within 0.05 eV on a centre and 1 point on a share nine times in ten, but another choice of orbitals often changes a share by 10 to 60% of itself, and typically moves a centre by 0.1 eV, or by 0.3 for an early metal's d and 0.7 for a metal's p."}, "notes": ["Our DFT code projects the states on free atoms' orbitals, made orthogonal by Löwdin's method, and our own script averages over energy, so counts and shares are approximate.", "A shell's centre is the mean energy of the middle 80% of its filled states, over all its element's atoms, and its marks are the means around their 10% and 90% points. Its count includes its share of the bonds, so a formally empty shell has one too.", "What a shell has below the lowest energy that is counted, as in the 2s bands of N, O and F, is left out, so its count can be short.", "Energies are from the valence-band top, and states are counted down to −12 eV. A shell may have gaps between its marks, so its centre is a mean and needn't be a level. Weight in a distant band can pull a mark far out, and the centre too.", "The shares of the highest filled and the lowest empty state are means over any states that are degenerate with them. Those within 0.3 eV can differ, since a flatter band nearby can outweigh that state.", "The rest of the states lies in shells that aren't named, such as most elements' outer s, or in no orbital, as between the atoms. Most metals' empty p shells aren't projected on, so their neighbours' counts and shares take in part of that weight.", "The remaining notes are on the crystal's structure and ground state.", "r²SCAN makes azides too stable beside N₂. So an azide can seem stable though the real one would release energy by giving off N₂.", "Without a U, the gap in r²SCAN+rVV10 of a compound with moments on an open d shell can be several times too narrow.", "r²SCAN+rVV10 can choose the wrong magnetic order, or give one to a crystal that really has none."], "caution": "The crystal's structure or ground state is in some doubt; see the notes after the results.", "structure": {"cell": {"a": 6.088, "b": 9.895, "c": 6.912, "beta": 93.94}, "sites": [["Mn", "2a", 0.0899, 0.001, 0.2579], ["C", "2a", 0.3766, 0.4044, 0.273], ["C", "2a", 0.5002, 0.1338, 0.8166], ["N", "2a", 0.0268, 0.1224, 0.5105], ["N", "2a", 0.0261, 0.174, 0.0684], ["N", "2a", 0.059, 0.728, 0.4773], ["N", "2a", 0.0705, 0.7731, 0.9691], ["N", "2a", 0.1487, 0.832, 0.4635], ["N", "2a", 0.1669, 0.8736, 0.0121], ["N", "2a", 0.2495, 0.4352, 0.7818], ["N", "2a", 0.4058, 0.4915, 0.733], ["N", "2a", 0.4358, 0.9991, 0.739], ["N", "2a", 0.4382, 0.0495, 0.3146], ["H", "2a", 0.2495, 0.4527, 0.3527], ["H", "2a", 0.3123, 0.3817, 0.126], ["H", "2a", 0.3216, 0.9559, 0.8257], ["H", "2a", 0.359, 0.0113, 0.6036], ["H", "2a", 0.3523, 0.1927, 0.8342], ["H", "2a", 0.3981, 0.6839, 0.2852], ["H", "2a", 0.4072, 0.6204, 0.0447], ["H", "2a", 0.4356, 0.3124, 0.3458]], "relaxed_in": "r²SCAN+rVV10", "starting_structure": "a measured one from the Crystallography Open Database"}, "values": {"filled_shells": {"Mn 3d": {"electrons_per_atom": 5.2, "centre_eV": -1.98, "lower_mark_eV": -5.2, "upper_mark_eV": -0.2}, "C 2p": {"electrons_per_atom": 3.1, "centre_eV": -6.08, "lower_mark_eV": -8.8, "upper_mark_eV": -5.0}, "N 2p": {"electrons_per_atom": 3.3, "centre_eV": -5.64, "lower_mark_eV": -8.6, "upper_mark_eV": -1.3}, "H 1s": {"electrons_per_atom": 0.5, "centre_eV": -6.22, "lower_mark_eV": -9.7, "upper_mark_eV": -5.0}}, "shares_within_0.3_eV_of_the_valence_band_top_percent": {"Mn 3d": 50, "N 2p": 43, "the rest": 7}, "shares_within_0.3_eV_of_the_conduction_band_bottom_percent": {"Mn 3d": 54, "N 2p": 38, "H 1s": 1, "the rest": 7}, "shares_of_the_highest_filled_state_percent": {"N 2p": 49, "Mn 3d": 45, "the rest": 6}, "shares_of_the_lowest_empty_state_percent": {"N 2p": 46, "Mn 3d": 43, "H 1s": 2, "C 2p": 1, "the rest": 9}}, "ground_state": {"method": "r²SCAN+rVV10", "program": "our DFT code", "energy_above_hull_meV_per_atom": 297, "magnetic_order": "antiferromagnetic"}, "notes_on_the_results": {"notes": ["The remaining notes are on the crystal's structure and ground state.", "Its volume ends 7% smaller than in the measured structure from which it began."]}, "run_times": {"this_property": ["Our DFT code, r²SCAN+rVV10 single point with density of states (84 atoms, 36 k-points, 240-point k-mesh for the density of states, spin-polarised): 22 min on 16 vCPUs (AMD EPYC)."]}}